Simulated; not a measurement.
{"formula": "Ca2Ir2Al3", "space_group": "C2/m", "property": "orbital make-up of the electronic states", "method": {"name": "r²SCAN, with Löwdin's projections of the states", "program": "our DFT code", "known_error": "In our tests on 61 crystals, our DFT code and VASP agreed within 0.05 eV on a centre and 1 point on a share nine times in ten, but another choice of orbitals often changes a share by 10 to 60% of itself, and typically moves a centre by 0.1 eV, or by 0.3 for an early metal's d and 0.7 for a metal's p."}, "notes": ["Our DFT code projects the states on free atoms' orbitals, made orthogonal by Löwdin's method, and our own script averages over energy, so counts and shares are approximate.", "A shell's centre is the mean energy of the middle 80% of its filled states, over all its element's atoms, and its marks are the means around their 10% and 90% points. Its count includes its share of the bonds, so a formally empty shell has one too.", "Energies are from the Fermi level, and states are counted down to −12 eV, or −17 for Al 3p. A shell may have gaps between its marks, so its centre is a mean and needn't be a level. Weight in a distant band can pull a mark far out, and the centre too.", "Densities of states are of both spins, and are converged to about 5%, except beside narrow peaks and in dips. Those at the Fermi level are averaged over about 0.1 eV, so beside a steep edge they take in its tail.", "The rest of the states lies in shells that aren't named, such as most elements' outer s, or in no orbital, as between the atoms. Most metals' empty p shells aren't projected on, so their neighbours' counts and shares take in part of that weight.", "The empty d shell of Ca is projected on for the shares, and not for the counts.", "The d shell of Ca is wide enough to take in part of the neighbours' states, so its weight at the Fermi level can be too high.", "These states are calculated without spin–orbit coupling, which would split Ir 5d."], "structure": {"cell": {"a": 10.759, "b": 4.034, "c": 7.251, "beta": 117.67}, "sites": [["Ca", "4i", 0.3567, 0, 0.2265], ["Ir", "4i", 0.3729, 0, 0.7907], ["Al", "2a", 0, 0, 0], ["Al", "4i", 0.154, 0, 0.4369]], "relaxed_in": "r²SCAN", "starting_structure": "a calculated one from the Alexandria database"}, "values": {"filled_shells": {"Ir 5d": {"electrons_per_atom": 8.4, "centre_eV": -2.74, "lower_mark_eV": -4.5, "upper_mark_eV": -1.3}, "Al 3p": {"electrons_per_atom": 2.4, "centre_eV": -3.2, "lower_mark_eV": -6.6, "upper_mark_eV": -0.5}}, "states_at_the_fermi_level_per_eV_per_atom": 0.46, "mean_states_per_eV_per_atom_in_ranges_from_the_fermi_level": {"−1.5 to 0 eV": 0.47, "−0.3 to 0 eV": 0.43, "0 to 0.3 eV": 0.45, "0 to 1.5 eV": 0.4}, "shares_at_the_fermi_level_percent": {"Al 3p": 40, "Ir 5d": 25, "Ca 3d": 19, "the rest": 16}, "states_at_the_fermi_level_per_eV_per_atom_of_its_element": {"Ca 3d": 0.31, "Ir 5d": 0.41, "Al 3p": 0.42}}, "ground_state": {"method": "r²SCAN", "program": "our DFT code", "energy_above_hull_meV_per_atom": 4, "magnetic_order": "none"}, "notes_on_the_results": {"notes": ["Within 1.5 eV of the Fermi level the density of states, per eV and atom and averaged over about 0.1 eV, is highest (0.61) at the upper end of that range. Within 1.5 eV of the Fermi level it is lowest (0.32) at +0.75 eV."]}, "run_times": {"this_property": ["Our DFT code, r²SCAN single point with density of states, 2 runs (7 atoms, 10×10×10 k-mesh, 19×19×19 k-mesh for the density of states): 47 s each on 16 vCPUs (AMD EPYC).", "Of these, the runs added for the analysis of the shells (methods run: r²SCAN) used 13 vCPU-minutes.", "Of these, the runs added for the analysis of the Fermi level (methods run: r²SCAN) used 13 vCPU-minutes.", "A calculation may also rest on runs that weren't added for it."]}}